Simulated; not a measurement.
{"formula": "Sc4Ir5In", "space_group": "P4/mmm", "property": "orbital make-up of the electronic states", "method": {"name": "r²SCAN, with Löwdin's projections of the states", "program": "our DFT code", "known_error": "In our tests on 61 crystals, our DFT code and VASP agreed within 0.05 eV on a centre and 1 point on a share nine times in ten, but another choice of orbitals often changes a share by 10 to 60% of itself, and typically moves a centre by 0.1 eV, or by 0.3 for an early metal's d and 0.7 for a metal's p."}, "notes": ["Our DFT code projects the states on free atoms' orbitals, made orthogonal by Löwdin's method, and our own script averages over energy, so counts and shares are approximate.", "A shell's centre is the mean energy of the middle 80% of its filled states, over all its element's atoms, and its marks are the means around their 10% and 90% points. Its count includes its share of the bonds, so a formally empty shell has one too.", "Energies are from the Fermi level, and states are counted down to −12 eV, or −17 for Sc 3d, In 5s and In 5p. A shell may have gaps between its marks, so its centre is a mean and needn't be a level. Weight in a distant band can pull a mark far out, and the centre too.", "Densities of states are of both spins, and are converged to about 5%, except beside narrow peaks and in dips. Those at the Fermi level are averaged over about 0.1 eV, so beside a steep edge they take in its tail.", "The rest of the states lies in shells that aren't named, such as most elements' outer s, or in no orbital, as between the atoms. Most metals' empty p shells aren't projected on, so their neighbours' counts and shares take in part of that weight.", "The d shell of Sc is wide enough to take in part of the neighbours' states, so its weight in the filled states and at the Fermi level can be too high.", "These states are calculated without spin–orbit coupling, which would split In 5p and Ir 5d."], "structure": {"cell": {"a": 3.225, "c": 15.943}, "sites": [["Sc", "2g", 0, 0, 0.1002], ["Sc", "2g", 0, 0, 0.3005], ["Ir", "1c", 0.5, 0.5, 0], ["Ir", "2h", 0.5, 0.5, 0.1991], ["Ir", "2h", 0.5, 0.5, 0.3974], ["In", "1b", 0, 0, 0.5]], "relaxed_in": "r²SCAN", "starting_structure": "a calculated one from the Alexandria database"}, "values": {"filled_shells": {"Sc 3d": {"electrons_per_atom": 1.9, "centre_eV": -3.1, "lower_mark_eV": -5.0, "upper_mark_eV": -1.1}, "Ir 5d": {"electrons_per_atom": 8.1, "centre_eV": -3.13, "lower_mark_eV": -4.7, "upper_mark_eV": -1.8}, "In 5s": {"electrons_per_atom": 1.0, "centre_eV": -7.33, "lower_mark_eV": -9.9, "upper_mark_eV": -3.4}, "In 5p": {"electrons_per_atom": 2.2, "centre_eV": -4.6, "lower_mark_eV": -8.1, "upper_mark_eV": -1.4}}, "states_at_the_fermi_level_per_eV_per_atom": 0.15, "mean_states_per_eV_per_atom_in_ranges_from_the_fermi_level": {"−1.5 to 0 eV": 0.3, "−0.3 to 0 eV": 0.12, "0 to 0.3 eV": 0.31, "0 to 1.5 eV": 0.6}, "shares_at_the_fermi_level_percent": {"Ir 5d": 70, "Sc 3d": 14, "In 5p": 4, "the rest": 12}, "states_at_the_fermi_level_per_eV_per_atom_of_its_element": {"Sc 3d": 0.052, "Ir 5d": 0.21, "In 5s": 0.004, "In 5p": 0.06}}, "ground_state": {"method": "r²SCAN", "program": "our DFT code", "energy_above_hull_meV_per_atom": 24, "magnetic_order": "none"}, "notes_on_the_results": {"notes": ["Within 1.5 eV of the Fermi level the density of states, per eV and atom and averaged over about 0.1 eV, is highest (0.80) at the upper end of that range. Within 1.5 eV of the Fermi level it is lowest (0.10) at −0.05 eV.", "The remaining notes are on the crystal's structure and ground state.", "Another structure of this formula, one from our own calculations in space group R-3m, lies 24 meV per atom below the crystal."]}, "run_times": {"this_property": ["Our DFT code, r²SCAN single point with density of states (10 atoms, 363 k-points, 2,000-point k-mesh for the density of states): 20 s on 16 vCPUs (AMD EPYC)."]}}